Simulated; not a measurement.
{"formula": "YNi4Rh2", "space_group": "I4/mmm", "property": "electric field gradients and quadrupole couplings", "method": {"name": "r²SCAN", "program": "our DFT code", "known_error": "In our tests on 74 crystals, none a known magnet or with a U, 83 quadrupole couplings lay typically 10% from the measured ones, but small ones can be far off, and in four salts with nearly degenerate d orbitals Fe's Mössbauer splittings were mostly 1.6 to 3 times too large."}, "notes": ["The gradients are for atoms at rest. Vzz is the tensor's principal value of largest size. A coupling is the size of eQVzz/h, for the isotope's tabulated quadrupole moment Q (Stone, IAEA, INDC(NDS)-0833, 2021).", "The gradient at Ni is less sure than the known error says. In our repeats of gradients over 0.3 × 10²¹ V/m² that passed our other checks, our DFT code's and VASP's sizes differed by over a quarter at 17 of 48 sites of Ni and 12 of 44 of Ir, against 4% of all others.", "The gradients are those of the magnetic state, whose order, uneven filling of the orbitals or slight distortion can give a site a gradient or an asymmetry that the structure's symmetry forbids. Where it makes a site's atoms differ, the largest is given. An NQR line leaves out the hyperfine field of that order, which would split it."], "caution": "Some of these results are doubtful; see the notes after them.", "values": {"sites": {"Y": {"Vzz_1e21_V_per_m2": 0.84, "asymmetry": 0.0}, "Ni": {"Vzz_1e21_V_per_m2": -1.47, "asymmetry": 0.38, "Vzz_axis": "along c", "isotope": "61Ni", "quadrupole_coupling_size_MHz": 5.75, "highest_NQR_line_MHz": 2.94}, "Rh": {"Vzz_1e21_V_per_m2": 3.08, "asymmetry": 0.0}}}, "structure": {"cell": {"a": 6.174, "c": 5.027}, "sites": [["Y", "2a", 0, 0, 0], ["Ni", "8h", 0.3077, 0.3077, 0], ["Rh", "4d", 0, 0.5, 0.25]], "relaxed_in": "r²SCAN", "starting_structure": "a calculated one from the Alexandria database"}, "ground_state": {"method": "r²SCAN", "program": "our DFT code", "energy_above_hull_meV_per_atom": 94, "magnetic_order": "antiferromagnetic"}, "notes_on_the_results": {"notes": ["By Löwdin's projections, Ni's d orbitals hold 8.83 electrons, and dxy + dx²−y² − (dxz + dyz)/2 − dz² is −0.05, with z along the axis of Vzz. These counts move charge from anions to cations, so they compare only between sites with like neighbours, and to about 0.03 electron. A positive imbalance makes Vzz more positive, but uneven p orbitals, which aren't counted, often outweigh it.", "At Y and Rh, a coarser mesh of k-points may change the gradient by up to a quarter, or by 0.04 × 10²¹ V/m² where it is small.", "The remaining notes are on the crystal's structure and ground state.", "DFT often gives a metal weak moments that the real one lacks, so this one's may not be real."]}, "run_times": {"this_property": ["Our DFT code, r²SCAN single point with electric field gradients, 2 runs (14 atoms, spin-polarised): 21 s (448 k-points) and 55 s (1,008 k-points) on 16 vCPUs.", "Our DFT code, r²SCAN single point (14 atoms, 500 k-points, spin-polarised): 29 s on 16 vCPUs (AMD EPYC).", "Together these used 28 vCPU-minutes."]}}